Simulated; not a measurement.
{"material": "Ba(110) on YB₂(10−11) (aluminium diboride structure)", "family": "metal films on borides", "design": {"metal": "Ba(110)", "substrate": "YB2(10-11)"}, "interface": "Ba(110) on YB₂(10−11) (aluminium diboride structure)", "metal_structure": "bcc", "model": "A clean film on a clean face, at 0 K. It is strained to a common cell with at least six of its atoms to a layer, and never to a smaller one or a multiple of that, even where the two lattices match, so it usually meets the face at many different sites. The work of adhesion is the work to part them, or twice the metal's surface energy if that is less. The contact angle follows from it by the Young–Dupré equation.", "method": "r²SCAN+rVV10 with PAW at 450 eV, in the DFT code. The learned potential PET-MAD searched for the face's reconstruction and the film's placing, and DFT relaxed the lowest that it found, with the ceramic's lower half held and the film's outer layers rigid. There is no dipole correction. Each material's crystal and surface energy, and an insulator's band edges, were calculated once beforehand, and aren't among this design's timed runs.", "check_against_measurements": {"summary": "The work of adhesion was compared with published wetting, mostly read at second hand (Samsonov 1973, Passerone 2006 and 2007, and others). Nearly all is of liquid drops, whose works were divided by 0.78, the median ratio of the liquids' measured tensions to the calculated surface energies. On 18 pairs, changes were 1.21 J/m² off, against 1.36 for predicting none. All 18 were calculated to wet fully, though 13 were measured at over 90°, perhaps on oxidised faces. Each value is then twice the metal's surface energy, whatever the substrate. With one disputed pair, Cu on TiB₂, the method is no better than predicting no change. The height is unchecked. Those pairs are all on TiB₂, ZrB₂ and HfB₂, so the other borides are unchecked, as are films of Sb, Bi and compounds.", "properties": {"work of adhesion": {"bar": "missed, with an error in a change of 1.21 J/m² where at most 0.45 was allowed, and 55% of signs right where 80% were needed", "least_change_taken_as_resolved": "1.3 J/m²"}}}, "caution": "Some of these results are doubtful; see the notes after them.", "work_of_adhesion_J_per_m2": 0.8, "work_to_part_J_per_m2": 1.43, "work_to_part_before_sides_relax_J_per_m2": 1.89, "work_to_part_by_PET_MAD_J_per_m2": 1.3, "given_back_as_sides_relax_J_per_m2": {"film": 0.39, "ceramic": 0.08}, "contact_angle_degrees": 0, "metal_surface_energy_J_per_m2": 0.4, "ceramic_surface_energy_mean_of_both_faces_J_per_m2": 2.04, "first_layer_above_highest_ceramic_atom_angstrom": 2.57, "first_layer_to_nearest_ceramic_atom": {"Ba–B": {"least_angstrom": 2.87, "mean_angstrom": 2.97, "film_atoms": 8, "film_atoms_near_the_least": 8, "near_means_within_angstrom": 0.35}, "Ba–Y": {"least_angstrom": 3.37, "mean_angstrom": 3.64, "film_atoms": 8, "film_atoms_near_the_least": 7, "near_means_within_angstrom": 0.35}}, "in_the_top_angstrom_of_a_cell_of_the_bare_face": "1 Y and 2 B", "area_angstrom2": 142.3, "film_principal_strains": [0.0159, -0.0134], "angle_as_laid_between_film_shortest_in_plane_bond_and_face_shortest_repeat_degrees": 16.2, "k_mesh": [5, 1, 1], "crystals": ["YB₂ is indexed in P6/mmm, with a = 3.294 Å, c = 3.857 Å, as DFT relaxed it. It started from the Crystallography Open Database's entry 1510853, which PET-MAD relaxed first."], "structure_relaxed_by_PET_MAD": {"cell_angstrom": [[-4.003, 3.116, 0.0], [-17.634, -21.812, 0.0], [0.0, 0.0, 31.743]], "elements": ["B", "B", "B", "B", "B", "B", "B", "B", "B", "Y", "Y", "Y", "Y", "Y", "Y", "Y", "Y", "Y", "B", "B", "B", "B", "B", "B", "B", "B", "B", "B", "B", "B", "B", "B", "B", "B", "B", "B", "Y", "Y", "Y", "Y", "Y", "Y", "Y", "Y", "Y", "B", "B", "B", "B", "B", "B", "B", "B", "B", "B", "B", "B", "B", "B", "B", "B", "B", "B", "Y", "Y", "Y", "Y", "Y", "Y", "Y", "Y", "Y", "B", "B", "B", "B", "B", "B", "B", "B", "B", "B", "B", "B", "B", "B", "B", "B", "B", "B", "Y", "Y", "Y", "Y", "Y", "Y", "Y", "Y", "Y", "B", "B", "B", "B", "B", "B", "B", "B", "B", "Ba", "Ba", "Ba", "Ba", "Ba", "Ba", "Ba", "Ba", "Ba", "Ba", "Ba", "Ba", "Ba", "Ba", "Ba", "Ba", "Ba", "Ba", "Ba", "Ba", "Ba", "Ba", "Ba", "Ba", "Ba", "Ba", "Ba", "Ba", "Ba", "Ba", "Ba", "Ba"], "positions_angstrom": [[-15.921, -18.918, 5.525], [-14.851, -15.802, 5.525], [-13.781, -12.686, 5.525], [-11.642, -6.454, 5.525], [-12.711, -9.57, 5.525], [-6.569, -6.454, 5.525], [-5.499, -3.338, 5.525], [-20.993, -18.918, 5.525], [-4.429, -0.222, 5.525], [-17.39, -16.672, 5.5], [-16.32, -13.556, 5.5], [-11.248, -13.556, 5.5], [-9.108, -7.324, 5.5], [-10.178, -10.44, 5.5], [-8.038, -4.208, 5.5], [-6.968, -1.092, 5.5], [-18.46, -19.788, 5.5], [-1.896, -1.092, 5.5], [-19.935, -17.54, 6.014], [-14.862, -17.54, 6.014], [-13.792, -14.424, 6.014], [-11.653, -8.192, 6.014], [-12.723, -11.308, 6.014], [-10.583, -5.076, 6.014], [-5.51, -5.076, 6.014], [-3.371, 1.156, 6.014], [-4.441, -1.96, 6.014], [-18.77, -17.94, 7.512], [-17.7, -14.824, 7.512], [-12.627, -14.824, 7.512], [-10.487, -8.592, 7.512], [-11.557, -11.708, 7.512], [-9.418, -5.476, 7.512], [-8.348, -2.36, 7.512], [-2.205, 0.756, 7.512], [-3.275, -2.36, 7.512], [-16.305, -18.785, 7.958], [-15.235, -15.669, 7.958], [-14.165, -12.554, 7.958], [-8.023, -9.438, 7.958], [-13.095, -9.438, 7.958], [-6.953, -6.322, 7.958], [-5.883, -3.206, 7.958], [-21.377, -18.785, 7.958], [-4.813, -0.09, 7.958], [-17.754, -16.546, 8.277], [-16.684, -13.43, 8.277], [-11.612, -13.43, 8.277], [-9.472, -7.198, 8.277], [-10.542, -10.314, 8.277], [-8.402, -4.082, 8.277], [-3.33, -4.082, 8.277], [-18.824, -19.661, 8.277], [-2.26, -0.966, 8.277], [-16.683, -16.922, 9.876], [-15.619, -13.8, 9.88], [-14.546, -10.686, 9.889], [-8.393, -7.561, 9.876], [-9.465, -10.684, 9.871], [-7.33, -4.441, 9.875], [-6.262, -1.326, 9.868], [-17.75, -20.035, 9.87], [-1.184, -1.335, 9.869], [-19.2, -17.803, 10.164], [-18.142, -14.689, 10.192], [-13.07, -14.676, 10.222], [-10.917, -8.443, 10.199], [-11.999, -11.565, 10.213], [-9.847, -5.317, 10.205], [-4.779, -5.312, 10.197], [-2.629, 0.9, 10.161], [-3.702, -2.2, 10.167], [-16.713, -18.661, 10.61], [-15.635, -15.55, 10.62], [-14.568, -12.418, 10.631], [-8.401, -9.3, 10.615], [-13.49, -9.31, 10.622], [-7.339, -6.174, 10.618], [-6.28, -3.056, 10.611], [-0.15, 0.042, 10.61], [-5.219, 0.061, 10.603], [-15.586, -19.062, 12.167], [-14.528, -15.945, 12.178], [-13.463, -12.803, 12.19], [-11.272, -6.568, 12.156], [-12.347, -9.697, 12.173], [-6.217, -6.543, 12.164], [-5.15, -3.43, 12.155], [-20.634, -19.057, 12.12], [-4.054, -0.336, 12.143], [-17.047, -16.81, 12.584], [-15.981, -13.698, 12.56], [-14.908, -10.533, 12.623], [-8.725, -7.451, 12.575], [-9.772, -10.573, 12.542], [-7.671, -4.312, 12.58], [-6.605, -1.2, 12.556], [-18.118, -19.911, 12.592], [-1.534, -1.227, 12.601], [-19.603, -17.692, 12.647], [-14.561, -17.701, 12.722], [-13.5, -14.552, 12.79], [-11.311, -8.312, 12.754], [-12.426, -11.414, 12.775], [-10.25, -5.153, 12.761], [-5.175, -5.128, 12.74], [-3.011, 1.033, 12.645], [-4.085, -2.046, 12.66], [-4.739, -2.955, 15.248], [-6.901, 3.957, 15.464], [-10.938, -6.635, 15.233], [-9.956, -3.268, 15.239], [-13.792, -12.723, 15.314], [-15.625, -6.906, 15.272], [-19.49, -16.861, 15.338], [-18.416, -13.17, 15.281], [-7.795, 0.957, 19.372], [-3.79, 2.203, 19.241], [-12.42, -4.633, 19.092], [-7.912, -3.423, 19.041], [-16.624, -10.218, 19.202], [-12.67, -8.955, 19.177], [-21.203, -15.452, 19.06], [-16.811, -14.426, 19.085], [-5.852, -0.654, 22.701], [-5.649, 3.63, 22.701], [-10.26, -6.107, 22.701], [-10.057, -1.823, 22.701], [-14.668, -11.56, 22.701], [-14.466, -7.276, 22.701], [-19.077, -17.013, 22.701], [-18.874, -12.729, 22.701], [-7.853, 0.904, 26.243], [-3.647, 2.072, 26.243], [-12.261, -4.549, 26.243], [-8.056, -3.381, 26.243], [-16.67, -10.002, 26.243], [-12.464, -8.834, 26.243], [-21.078, -15.455, 26.243], [-16.873, -14.287, 26.243]]}, "structure_relaxed_by_DFT": {"cell_angstrom": [[-4.003, 3.116, 0.0], [-17.634, -21.812, 0.0], [0.0, 0.0, 31.743]], "elements": ["B", "B", "B", "B", "B", "B", "B", "B", "B", "Y", "Y", "Y", "Y", "Y", "Y", "Y", "Y", "Y", "B", "B", "B", "B", "B", "B", "B", "B", "B", "B", "B", "B", "B", "B", "B", "B", "B", "B", "Y", "Y", "Y", "Y", "Y", "Y", "Y", "Y", "Y", "B", "B", "B", "B", "B", "B", "B", "B", "B", "B", "B", "B", "B", "B", "B", "B", "B", "B", "Y", "Y", "Y", "Y", "Y", "Y", "Y", "Y", "Y", "B", "B", "B", "B", "B", "B", "B", "B", "B", "B", "B", "B", "B", "B", "B", "B", "B", "B", "Y", "Y", "Y", "Y", "Y", "Y", "Y", "Y", "Y", "B", "B", "B", "B", "B", "B", "B", "B", "B", "Ba", "Ba", "Ba", "Ba", "Ba", "Ba", "Ba", "Ba", "Ba", "Ba", "Ba", "Ba", "Ba", "Ba", "Ba", "Ba", "Ba", "Ba", "Ba", "Ba", "Ba", "Ba", "Ba", "Ba", "Ba", "Ba", "Ba", "Ba", "Ba", "Ba", "Ba", "Ba"], "positions_angstrom": [[-15.921, -18.918, 5.525], [-14.851, -15.802, 5.525], [-13.781, -12.686, 5.525], [-11.642, -6.454, 5.525], [-12.711, -9.57, 5.525], [-6.569, -6.454, 5.525], [-5.499, -3.338, 5.525], [-20.993, -18.918, 5.525], [-4.429, -0.222, 5.525], [-17.39, -16.672, 5.5], [-16.32, -13.556, 5.5], [-11.248, -13.556, 5.5], [-9.108, -7.324, 5.5], [-10.178, -10.44, 5.5], [-8.038, -4.208, 5.5], [-6.968, -1.092, 5.5], [-18.46, -19.788, 5.5], [-1.896, -1.092, 5.5], [-19.935, -17.54, 6.014], [-14.862, -17.54, 6.014], [-13.792, -14.424, 6.014], [-11.653, -8.192, 6.014], [-12.723, -11.308, 6.014], [-10.583, -5.076, 6.014], [-5.51, -5.076, 6.014], [-3.371, 1.156, 6.014], [-4.441, -1.96, 6.014], [-18.77, -17.94, 7.512], [-17.7, -14.824, 7.512], [-12.627, -14.824, 7.512], [-10.487, -8.592, 7.512], [-11.557, -11.708, 7.512], [-9.418, -5.476, 7.512], [-8.348, -2.36, 7.512], [-2.205, 0.756, 7.512], [-3.275, -2.36, 7.512], [-16.305, -18.785, 7.958], [-15.235, -15.669, 7.958], [-14.165, -12.554, 7.958], [-8.023, -9.438, 7.958], [-13.095, -9.438, 7.958], [-6.953, -6.322, 7.958], [-5.883, -3.206, 7.958], [-21.377, -18.785, 7.958], [-4.813, -0.09, 7.958], [-17.754, -16.546, 8.277], [-16.684, -13.43, 8.277], [-11.612, -13.43, 8.277], [-9.472, -7.198, 8.277], [-10.542, -10.314, 8.277], [-8.402, -4.082, 8.277], [-3.33, -4.082, 8.277], [-18.824, -19.661, 8.277], [-2.26, -0.966, 8.277], [-16.694, -16.918, 9.858], [-15.63, -13.797, 9.86], [-14.555, -10.684, 9.871], [-8.405, -7.558, 9.864], [-9.477, -10.679, 9.861], [-7.339, -4.438, 9.863], [-6.274, -1.322, 9.853], [-17.762, -20.03, 9.852], [-1.201, -1.328, 9.848], [-19.207, -17.798, 10.128], [-18.14, -14.688, 10.159], [-13.073, -14.679, 10.178], [-10.919, -8.442, 10.166], [-11.995, -11.564, 10.173], [-9.846, -5.316, 10.169], [-4.778, -5.312, 10.166], [-2.64, 0.908, 10.113], [-3.71, -2.198, 10.138], [-16.737, -18.659, 10.603], [-15.658, -15.547, 10.611], [-14.587, -12.416, 10.618], [-8.427, -9.288, 10.614], [-13.51, -9.305, 10.62], [-7.36, -6.164, 10.616], [-6.3, -3.045, 10.609], [-0.167, 0.054, 10.596], [-5.236, 0.071, 10.597], [-15.61, -19.057, 12.091], [-14.553, -15.935, 12.106], [-13.492, -12.799, 12.108], [-11.307, -6.553, 12.102], [-12.381, -9.69, 12.116], [-6.246, -6.537, 12.103], [-5.168, -3.419, 12.092], [-20.662, -19.043, 12.056], [-4.084, -0.318, 12.07], [-17.081, -16.803, 12.566], [-16.023, -13.688, 12.548], [-14.951, -10.538, 12.601], [-8.769, -7.427, 12.568], [-9.814, -10.564, 12.527], [-7.708, -4.289, 12.572], [-6.624, -1.181, 12.548], [-18.155, -19.905, 12.59], [-1.573, -1.202, 12.568], [-19.614, -17.682, 12.595], [-14.587, -17.692, 12.671], [-13.529, -14.546, 12.716], [-11.339, -8.297, 12.704], [-12.446, -11.415, 12.712], [-10.276, -5.148, 12.699], [-5.2, -5.122, 12.693], [-3.018, 1.041, 12.568], [-4.1, -2.033, 12.627], [-4.766, -3.047, 15.261], [-7.196, 3.931, 15.422], [-10.977, -6.622, 15.249], [-9.994, -3.307, 15.249], [-13.661, -12.792, 15.271], [-15.709, -6.863, 15.247], [-19.484, -16.788, 15.343], [-18.394, -13.148, 15.278], [-7.773, 0.931, 19.211], [-3.818, 2.207, 19.208], [-12.451, -4.564, 18.987], [-7.964, -3.408, 18.968], [-16.605, -10.168, 19.135], [-12.69, -8.894, 19.131], [-21.254, -15.436, 18.978], [-16.828, -14.386, 19.017], [-5.875, -0.66, 22.645], [-5.672, 3.624, 22.645], [-10.283, -6.113, 22.645], [-10.08, -1.829, 22.645], [-14.692, -11.566, 22.645], [-14.489, -7.282, 22.645], [-19.1, -17.019, 22.645], [-18.897, -12.735, 22.645], [-7.876, 0.898, 26.187], [-3.67, 2.066, 26.187], [-12.284, -4.555, 26.187], [-8.079, -3.387, 26.187], [-16.693, -10.008, 26.187], [-12.487, -8.84, 26.187], [-21.101, -15.461, 26.187], [-16.896, -14.293, 26.187]]}, "work_of_adhesion_is_capped": "The calculated work to part is larger than the metal's own work of cohesion, so the work of adhesion is the latter. The work to part is the interface's, and a margin of under about 0.1 J/m² doesn't settle which would break first.", "notes_on_the_results": {"warnings": ["The first layer's atoms have moved sideways against one another by 1.3 Å in rms, so that layer has turned or rearranged under the rest of the film, and the results are for that structure. In PET-MAD this placing takes 1.30 J/m² to part, against a median of 1.29 for all 16."]}, "run_times": ["search of a film's placings with PET-MAD (140 atoms): 133 s on 16 vCPUs (AMD EPYC).", "r²SCAN+rVV10 relaxation of a slab, 6 runs (32 to 140 atoms): 30 to 526 s each on 16 vCPUs (AMD EPYC, Intel Xeon)."]}